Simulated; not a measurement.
{"formula": "Ga2GeO5", "space_group": "Pnnm", "property": "lattice thermal conductivity", "of": {"temperature_K": 300}, "method": {"name": "the phonons' Boltzmann equation with three-phonon, four-phonon and isotope scattering, and wave-like tunnelling between branches, on forces from r²SCAN", "program": "The DFT code, phono3py 4.13 and FourPhonon 1.3, with our own scripts for the force constants", "known_error": "In our test of r²SCAN near 300 K on 44 crystals that are bonded in three dimensions, it lay typically 13% above single crystals' measured values and 50% above polycrystals', and one in ten was off by a factor of 2."}, "notes": ["The crystal is taken as perfectly ordered, and any mixing of its elements on one kind of site, as in a solid solution, would usually lower the conductivity, and greatly if their masses differ widely.", "The conductivity is a mean over directions, for the perfect lattice as it is at 0 K, whether or not that survives to this temperature.", "The force constants were fitted to the forces in 46 randomly displaced supercells, with Born charges found by perturbation theory with r²SCAN.", "The strongest bonds set the cubic forces' share, which says little of a loosely held atom.", "The carriers' medians are weighted by the heat that each mode carries, and that of the free path needn't be the product of the other two. These medians follow whichever modes still carry the heat, so more scattering can raise them.", "Branches are counted from the lowest at each wavevector.", "The phonons' mesh has 175 wavevectors, and a listed mode's share of the heat is that of all its equivalent wavevectors together. The modes nearest Γ also stand for the longer waves that the mesh misses, so their shares, and those of the lowest frequencies, depend on the mesh. The four-phonon rates are sampled at random, so the lifetime and share of a mode that is scattered mostly that way can be far off.", "Tunnelling between branches is in the conductivity, and is left out of the shares of the heat and of the medians. Tunnelling isn't calculated again for any figure in grains, with one isotope or without four-phonon scattering.", "The grains' walls are taken to scatter every phonon.", "Wavevectors q are in the reciprocal axes of the conventional cell.", "The remaining notes are on the crystal's structure and ground state.", "The gap in r²SCAN is typically 20 to 30% too narrow, by our tests."], "caution": "Some of these results are doubtful; see the notes after them.", "values": {"conductivity_W_per_m_K": 3.1, "conductivity_by_axis_W_per_m_K": {"a": 2.4, "b": 3.5, "c": 3.6}, "isotopically_pure_conductivity_W_per_m_K": 3.2, "conductivity_in_100_nm_grains_W_per_m_K": 2.6, "lattice_thermal_diffusivity_mm2_per_s": 1.3, "isochoric_heat_capacity_MJ_per_m3_K": 2.43, "heat_carriers": {"median_free_path_nm": 11, "median_speed_km_per_s": 3.1, "median_lifetime_ps": 3.0, "percent_of_heat_capacity_that_carries_half_the_heat": 0.98}, "frequency_below_which_heat_is_carried_cm-1": {"50%": 73, "90%": 277}, "percent_of_heat_by_frequency_cm-1": {"0 to 50": 28, "50 to 100": 35, "100 to 150": 12, "150 to 200": 8, "200 to 250": 5, "250 to 300": 3, "300 to 350": 3, "350 to 400": 1, "over 400": 5}, "percent_of_heat_by_branch": {"1": 20, "2": 18, "3": 7, "4": 17, "5": 1, "6": 1, "7 to 96": 36}, "modes_that_carry_the_most_heat": [{"branch": 1, "at": "q = (0, 0, 1/7)", "equivalent_wavevectors": 2, "frequency_cm-1": 25, "speed_km_per_s": 3.1, "lifetime_ps": 56, "percent_of_heat": 4.6}, {"branch": 2, "at": "q = (1/5, 0, 0)", "equivalent_wavevectors": 2, "frequency_cm-1": 27, "speed_km_per_s": 3.1, "lifetime_ps": 54, "percent_of_heat": 4.5}, {"branch": 4, "at": "q = (0, 0, 1/7)", "equivalent_wavevectors": 2, "frequency_cm-1": 60, "speed_km_per_s": 6.8, "lifetime_ps": 8.1, "percent_of_heat": 3.5}, {"branch": 1, "at": "q = (0, 1/5, 0)", "equivalent_wavevectors": 2, "frequency_cm-1": 27, "speed_km_per_s": 3.4, "lifetime_ps": 33, "percent_of_heat": 3.3}, {"branch": 2, "at": "q = (1/5, 1/5, 0)", "equivalent_wavevectors": 4, "frequency_cm-1": 38, "speed_km_per_s": 3.2, "lifetime_ps": 20, "percent_of_heat": 3.0}, {"branch": 4, "at": "q = (0, 1/5, 0)", "equivalent_wavevectors": 2, "frequency_cm-1": 52, "speed_km_per_s": 6.3, "lifetime_ps": 7.6, "percent_of_heat": 2.7}, {"branch": 4, "at": "q = (1/5, 0, 0)", "equivalent_wavevectors": 2, "frequency_cm-1": 48, "speed_km_per_s": 5.7, "lifetime_ps": 8.7, "percent_of_heat": 2.5}, {"branch": 1, "at": "q = (0, 1/5, 1/7)", "equivalent_wavevectors": 4, "frequency_cm-1": 41, "speed_km_per_s": 3.5, "lifetime_ps": 13, "percent_of_heat": 2.3}], "heat_capacity_weighted_anharmonic_linewidth_percent_of_frequency": 3.1, "cubic_forces_at_classical_thermal_displacements_percent_of_harmonic": 14, "four_phonon_percent_of_heat_carrying_phonons_scattering": 18, "tunnelling_percent_of_conductivity": 19}, "structure": {"cell": {"a": 8.12, "b": 8.286, "c": 5.842}, "sites": [["Ga", "4e", 0, 0, 0.2437], ["Ga", "4g", 0.1304, 0.3601, 0], ["Ge", "4g", 0.2464, 0.7511, 0], ["O", "4g", 0.0741, 0.1367, 0], ["O", "4g", 0.1003, 0.5983, 0], ["O", "4g", 0.4309, 0.638, 0], ["O", "8h", 0.2289, 0.8732, 0.2439]], "relaxed_in": "r²SCAN", "starting_structure": "a calculated one from the Materials Cloud three-dimensional crystals database, as copied in the data set Massive Atomic Diversity"}, "ground_state": {"method": "r²SCAN", "program": "dft", "energy_above_hull_meV_per_atom": 14, "magnetic_order": "none"}, "notes_on_the_results": {"notes": ["The conductivity would be 30% higher without four-phonon scattering, and 2% lower in the relaxation-time approximation.", "Our own correction for the longest sound waves, which phono3py's mesh samples poorly, gives 13% of the conductivity.", "In its harmonic spectrum, by frozen waves, a mode at Γ or on the zone's boundary is too soft, beside the calculation's noise, to be sure of its frequency or that it's real."]}, "run_times": {"this_property": ["Drawing of randomly displaced supercells: 3 s on 4 vCPUs (AMD EPYC).", "r²SCAN single point, 50 runs: from 17 s (96 atoms, 4 k-points) to 2.6 min (160 atoms, 2×2×2 k-mesh) on 16 vCPUs (AMD EPYC), summing to 42 min.", "r²SCAN DFPT permittivity and Born charges with their ground state (32 atoms, 24 k-points, 96-point k-mesh for the field's response in a reduced basis): 7.3 min on 16 vCPUs (Intel Xeon).", "phono3py and FourPhonon, phonon Boltzmann transport with three-phonon scattering and randomly sampled four-phonon processes, after a fit of force constants to given forces (32 atoms, 175 three-phonon q-points): 8.3 min on 16 vCPUs (AMD EPYC).", "Together these used 15 vCPU-hours."]}}